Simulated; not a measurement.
{"formula": "La6GeBi2Te3", "space_group": "C2/m", "property": "Bader charges", "method": {"name": "r²SCAN+rVV10, with Bader's analysis of the density", "program": "our DFT code", "known_error": "In our tests on over 100 crystals, our DFT code's and VASP's mean charges of an element differed by 0.01 e in the median, and by about 0.3 e at most, in perchlorates, where our DFT code's match a calculation with all the electrons."}, "notes": ["A Bader charge is not an oxidation state: in a salt it's usually smaller, and in an alloy it also counts how the atoms share the space.", "Our own script averages the atoms' charges, and gives any maximum of the density on a bond between two like atoms of a non-metal or metalloid to those atoms.", "Electrons between the atoms, as in an electride, count as an atom's unless the density has a maximum there.", "The values leave out spin–orbit coupling."], "values": {"mean_charges_e": {"La": 1.55, "Ge": -1.95, "Bi": -1.6, "Te": -1.38}, "mean_basin_volumes_Å3": {"La": 24.8, "Ge": 39.1, "Bi": 45.3, "Te": 44.1}}, "structure": {"cell": {"a": 20, "b": 4.583, "c": 9.207, "beta": 103.08}, "sites": [["La", "4i", 0.1572, 0, 0.0797], ["La", "4i", 0.1663, 0, 0.5824], ["La", "4i", 0.4993, 0, 0.2281], ["Ge", "2a", 0, 0, 0], ["Bi", "4i", 0.3335, 0, 0.6658], ["Te", "2c", 0, 0, 0.5], ["Te", "4i", 0.3302, 0, 0.165]], "relaxed_in": "r²SCAN+rVV10", "starting_structure": "a calculated one from the Alexandria database"}, "ground_state": {"method": "r²SCAN+rVV10", "program": "our DFT code", "energy_above_hull_meV_per_atom": 13, "magnetic_order": "none"}, "run_times": {"this_property": ["Our DFT code, r²SCAN+rVV10 single point with Bader charges (12 atoms, 240 k-points): 31 s on 16 vCPUs (AMD EPYC)."]}}